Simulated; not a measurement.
{"formula": "Ca3Ti2O7", "space_group": "Cmc2_1", "property": "point defect", "of": {"defect": "O vacancy", "site": ["O", "4a", 0, 0.3215, 0.5516]}, "method": {"name": "HSE06 supercell at one k-point, with the atoms held where r²SCAN left them after a search in PBEsol, and corrected for its size", "program": "VASP 6.6.1, with our DFT code for the band gap and the permittivities, and pydefect 0.10.1 for the correction", "known_error": "Seven anion vacancies' levels were 0.5 eV from measured ones on average."}, "notes": ["A shallow level's depth isn't the hybrid's own, since the model takes its mass and permittivity from the study in r²SCAN. In such a compound of Ti, HSE06's gap may be too wide as well as too narrow, and the levels' depths err with it.", "The remaining notes are on the crystal's structure and ground state.", "The gap in r²SCAN is typically 20 to 30% too narrow, by our tests."], "caution": "Some of these results are doubtful; see the notes after them.", "structure": {"cell": {"a": 19.385, "b": 5.406, "c": 5.451}, "sites": [["Ca", "4a", 0, 0.2462, 0], ["Ca", "8b", 0.1876, 0.2415, 0.0761], ["Ti", "8b", 0.0996, 0.2499, 0.5438], ["O", "4a", 0, 0.3215, 0.5516], ["O", "8b", 0.0843, 0.0388, 0.2446], ["O", "8b", 0.1121, 0.4601, 0.824], ["O", "8b", 0.1976, 0.1861, 0.5164]], "relaxed_in": "r²SCAN", "starting_structure": "a calculated one from the Materials Project"}, "values": {"host_band_gap_eV": 4.06, "stable_charges": [2, 1, 0], "further_charges_may_be_stable": true, "transition_levels": [{"charges": "+2/+1", "above_valence_band_eV": 4.05, "below_conduction_band_eV": 0.01, "kind": "shallow donor"}, {"charges": "+1/0", "above_valence_band_eV": 4.06, "below_conduction_band_eV": 0.0, "kind": "shallow donor"}]}, "ground_state": {"method": "r²SCAN", "program": "our DFT code", "energy_above_hull_meV_per_atom": 11, "magnetic_order": "none"}, "notes_on_the_results": {"notes": ["Charges from +2 to 0 were calculated, in a supercell of 96 atoms whose images lie 10.9 Å apart. There, at one mean-value k-point, away from Γ, VASP relaxed seven defect structures with PBEsol, and then, with r²SCAN, the best at each charge that the defect held. A relaxation stops, often at its first step in the second functional, once it is predicted to gain under 4 meV more in the first or 8 meV in the second, and that gain is counted. One that runs out of steps may have up to 50 meV left. The size correction (after Kumagai and Oba) uses a static permittivity of 25 to 100 by axis. Of three sites it is on the one that is lowest at a charge of +2, by 0.51 and 0.51 eV in PBEsol. Its other charges were started only there, and on another site its levels may differ. Of the four sites that O has, only three were calculated.", "VASP then ran HSE06 on two of the defect's structures and on the perfect cell, with the atoms held. Those are the states that were stable in r²SCAN or might become so, and the hybrid hasn't tested any other charge. The valence-band top is the perfect cell's highest level, moved by r²SCAN's step from its k-point to the true top, and the gap of 4.1 eV is HSE06's by our DFT code.", "As the Fermi level rises through the gap, the defect's charge goes from +2 to +1, then 0. (+2/+1) is shallow: no deeper state of its electron was found, and a hydrogen-like model with a calculated band mass of 0.93 free-electron masses binds it by roughly 0.013 eV. (+1/0) is shallow: no deeper state of its electron was found, and a hydrogen-like model with a calculated band mass of 0.93 free-electron masses binds it by under 0.01 eV. No negative state was found to be stable in the gap.", "Counting from the valence-band top, the study from r²SCAN's energies, in the same gap, has (+2/+1) shallow, about 0.013 eV from the conduction-band bottom by a hydrogen-like model; (+1/0) shallow, under 0.01 eV from the conduction-band bottom by a hydrogen-like model.", "At a charge of +2, its 2 nearest Ti (at first 1.97 Å away) move about 0.2 Å outwards, and its nearest Ca (at first 2.35 Å away) moves about 0.2 Å outwards.", "In HSE06 some of the charge is in a band at a charge of +1, so that state is left out.", "No run was made at a negative charge, since the search stops where PBEsol shows no level of the defect's own for more electrons, so such a state isn't ruled out.", "These further numbers aren't settled. A state at a charge of +1 isn't counted, since some of the charge is in a band. If it is counted, then by HSE06's own states, at +2 and +1, (+2/+1) lies 0.09 eV inside the conduction band. The energy of so spread an electron depends on the cell. At its one k-point, the perfect crystal's lowest empty level lies 0.23 eV above the conduction-band bottom, and the electron gains up to 0.11 eV by exchange with itself."]}, "run_times": {"this_property": ["Our DFT code, r²SCAN single point (24 atoms, 36 k-points): 16 s on 4 vCPUs (AMD EPYC).", "Our DFT code, HSE06 single point with band energies (24 atoms, 36 k-points, bands at 3 k-points): 1.9 min on 16 vCPUs (AMD EPYC).", "Our DFT code, r²SCAN single point with band energies (24 atoms, 72 k-points, bands at 4 k-points): 28 s on 4 vCPUs (AMD EPYC).", "Our DFT code, r²SCAN DFPT Γ-point phonons, permittivity and Born charges with their ground state (24 atoms, 75 k-points, further k-points of its own for the field's response): 2.0 min on 16 vCPUs (AMD EPYC).", "pydefect, finite-size charge corrections, 11 runs: 2 to 4 s each on 4 vCPUs, summing to 30 s.", "Its runs, timed or not, include those on the perfect crystal, and the semilocal search for the defect's structures."]}}